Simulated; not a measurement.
{"formula": "Zr6TiAl5", "space_group": "Immm", "property": "Bader charges", "method": {"name": "r²SCAN, with Bader's analysis of the density", "program": "our DFT code", "known_error": "In our tests on over 100 crystals, our DFT code's and VASP's mean charges of an element differed by 0.01 e in the median, and by about 0.3 e at most, in perchlorates, where our DFT code's match a calculation with all the electrons."}, "notes": ["Sites are numbered by element in the order of the structure's list, and are given only where an element's atoms differ by 0.05 e or more.", "A Bader charge is not an oxidation state: in a salt it's usually smaller, and in an alloy it also counts how the atoms share the space.", "Our own script averages the atoms' charges, and gives any maximum of the density on a bond between two like atoms of a non-metal or metalloid to those atoms.", "Electrons between the atoms, as in an electride, count as an atom's unless the density has a maximum there.", "The remaining notes are on the crystal's structure and ground state.", "r²SCAN can give a metal moments that are too large, or that the real one lacks, and can choose the wrong order."], "structure": {"cell": {"a": 4.32, "b": 8.155, "c": 13.247}, "sites": [["Zr", "4g", 0, 0.2481, 0], ["Zr", "8l", 0, 0.2504, 0.3322], ["Ti", "2b", 0, 0.5, 0.5], ["Al", "2c", 0.5, 0.5, 0], ["Al", "4i", 0, 0, 0.1631], ["Al", "4j", 0.5, 0, 0.3327]], "relaxed_in": "r²SCAN", "starting_structure": "a calculated one from the Alexandria database"}, "values": {"mean_charges_e": {"Zr": 0.66, "Ti": 0.5, "Al": -0.9}, "charges_of_unlike_sites_e": {"Zr1": 0.63, "Zr2": 0.68, "Al1": -0.83, "Al2": -0.97, "Al3": -0.85}, "mean_basin_volumes_Å3": {"Zr": 18.3, "Ti": 15.1, "Al": 21.6}}, "ground_state": {"method": "r²SCAN", "program": "our DFT code", "energy_above_hull_meV_per_atom": 91, "magnetic_order": "antiferromagnetic"}, "run_times": {"this_property": ["Our DFT code, r²SCAN single point with Bader charges (24 atoms, 192 k-points, spin-polarised): 4.9 min on 16 vCPUs (Intel Xeon)."]}}